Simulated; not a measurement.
{"formula": "Rb2BiInTe4", "space_group": "I-42m", "property": "refractive index and optical absorption", "method": {"name": "r²SCAN with spin–orbit coupling, by independent particles, with the shift that would give HSE06's gap without the coupling, and without excitons, local fields or phonons", "program": "dft", "known_error": "In our tests it missed 15 measured gaps of compounds of Tl, Pb or Bi by 0.4 eV on average, mostly too low, and eight refractive indices were 4% too high."}, "notes": ["Each transition is smeared by 0.1 eV, which limits how well an onset is placed.", "The remaining notes are on the crystal's structure and ground state.", "Without spin–orbit coupling, the gap in r²SCAN+rVV10 of a compound of Pb, Bi or Po can be far wider than the real one, as it is in PbTe and Bi₂Te₃.", "With spin–orbit coupling a gap in r²SCAN+rVV10 is usually too narrow, so it needn't be nearer the real one than the gap without."], "caution": "Some of these results are doubtful; see the notes after them.", "values": {"refractive_index_at_long_wavelengths": 3.06, "electronic_permittivity": 9.37, "refractive_index_at_589_nm": 3.47, "refractive_index_at_589_nm_by_polarisation": {"across c": 3.0, "along c": 4.27}, "birefringence_at_long_wavelengths": 0.603, "birefringence_at_589_nm": 1.271, "abbe_number": null, "onset_of_direct_absorption_at_1_per_μm_eV": 1.35, "onset_above_band_gap_eV": 0.72, "onset_of_direct_absorption_at_10_per_μm_eV": 1.48, "direct_absorption_at_589_nm_per_μm": 13, "efficiency_of_an_ideal_solar_cell_0.5_μm_thick_by_direct_absorption_percent": 10.7}, "structure": {"cell": {"a": 8.82, "c": 7.652}, "sites": [["Rb", "4c", 0, 0.5, 0], ["Bi", "2a", 0, 0, 0], ["In", "2b", 0, 0, 0.5], ["Te", "8i", 0.1787, 0.1787, 0.2698]], "relaxed_in": "r²SCAN+rVV10", "starting_structure": "a calculated one from the Alexandria database"}, "ground_state": {"method": "r²SCAN+rVV10", "program": "dft", "energy_above_hull_meV_per_atom": 51, "magnetic_order": "none"}, "notes_on_the_results": {"notes": ["Every transition is moved up by 0.24 eV, which without the coupling would make the least direct gap 1.76 eV, as in HSE06. The coupling narrows r²SCAN's least direct gap by 0.42 eV, to 1.11 eV, which the shift makes 1.35 eV. It narrows r²SCAN's band gap by 0.43 eV, and the same change turns the 1.05 eV in HSE06 into 0.62 eV.", "Up to 8 eV, the mean ε₂, smoothed by 0.1 eV, has peaks of 9.3 at 1.6 eV, 9.7 at 2.9 eV, 8.5 at 3.5 eV and 7.3 at 5.4 eV.", "Light of 589 nm lies above the direct gap, so the index there is the real part of a complex one, which we haven't tested and which can change fast with the wavelength. The mean index rises by 0.5089 from 656 to 486 nm, for an Abbe number of 4.9, which doesn't count, since the crystal absorbs at or near those wavelengths.", "Sunlight (AM1.5G) offers 61.4 mA/cm² above the band gap of 0.62 eV, of which a film 500 nm thick on a mirror, with no reflection at its front, absorbs 34.5 by direct transitions. With only the radiative loss of a perfect absorber with that gap, a film's efficiency would be 10.7%. With so indirect a gap a real film also absorbs with a phonon's help, as silicon does, and could be far more efficient.", "Without the coupling, by the same functional and shift, absorption would reach 1 per μm at 1.76 eV, which is 0.71 eV above its band gap of 1.05 eV; at 589 nm the absorption would be 24 per μm and the index 3.23; a film's efficiency would be 14.1%."]}, "run_times": {"this_property": ["r²SCAN single point, 2 runs (8 atoms): 9 s (32 k-points) and 12 s (5×5×5 k-mesh) on 4 vCPUs (Intel Xeon).", "r²SCAN single point with band energies, 3 runs (8 atoms, 32 k-points): from 23 s (bands at 38 k-points) to 32 s (bands at 53 k-points) on 4 vCPUs (Intel Xeon), summing to 80 s.", "HSE06 single point with band energies (8 atoms, 45 k-points, bands at 4 k-points): 29 s on 16 vCPUs (Intel Xeon).", "r²SCAN+SOC single point with band energies (8 atoms, 32 k-points, with a search for the band edges over many further k-points): 19 s on 16 vCPUs (Intel Xeon).", "r²SCAN+SOC single point with independent-particle optics (8 atoms, 192 k-points, 5,184-point k-mesh for the optics, 212 bands): 17 min on 16 vCPUs (Intel Xeon).", "r²SCAN single point with independent-particle optics (8 atoms, 192 k-points, 5,184-point k-mesh for the optics, 106 bands): 97 s on 16 vCPUs (Intel Xeon).", "r²SCAN single point with independent-particle optics (8 atoms, 4×4×4 k-mesh, 106 bands, k·p interpolation between the k-points): 64 s on 4 vCPUs (Intel Xeon).", "Together these used 5.4 vCPU-hours."]}}